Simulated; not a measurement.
{"step": "Ti(CH3)Cl3* + AlH3* → Ti(CH3)Cl2* + AlH3Cl*", "face": "γ-TiAl(110)", "about": "Part of a network of reactions for the thermal atomic layer deposition of TiAl on itself. The slab was cut from the crystal at rev-vdW-DF2's lattice (a = 2.808, c = 4.064 Å), and is 8.4 Å thick, with its lowest 57% of atoms held and Al outermost. Its indices are those of the usual four-atom cell, whose a is √2 times that one. In rev-vdW-DF2 it had the lowest surface energy, by only 1 to 3%, of 8 endings of 5 low-index faces that aren't polar, each in its smallest cell, at chemical potentials midway between those of the film's equilibria with its two neighbouring solids. In rev-vdW-DF2's tests of this slab with Cl, CO and an adatom, a finer k-mesh than the energies' moved an energy of adsorption by up to 0.02 eV (1.3%), a wider cell (where the site was the same) by 0.02 eV (1.4%), and more held layers by 0.09 eV (6.0%), where the percentages are of those energies' mean size. The film is taken to be this form of the crystal, though it may grow in another, or be amorphous. The clean slab has no moment in rev-vdW-DF2, but r²SCAN+rVV10 has a magnetic state that is 5 meV an atom lower, which isn't used.", "method": "Plane-wave PAW DFT in our DFT code. rev-vdW-DF2 made the structures and vibrations, from starts that learned potentials proposed, and r²SCAN+rVV10, optB88-vdW and RPBE are single points on those structures. optB88-vdW is close kin to rev-vdW-DF2, so their agreement shows little, and RPBE has no dispersion, so it binds large fragments too weakly. A star marks what is adsorbed. Each fragment is alone in its cell on a clean face, where a film that grows is crowded and rough. Energies are electronic, with no zero-point energy unless they say so. The slab is Al48Ti36, with its lowest 48 atoms held, in a cell of 1.37 nm² by 25 Å, with a dipole correction. Its k-mesh is 2×2 shifted for structures and 3×3 for energies, which are extrapolated from a Gaussian smearing of 0.2 eV. Each energy had a search for lower electronic states. rev-vdW-DF2's also tested for a magnet, and the other methods have spin only where it found one. Wavenumbers are with the slab held still, so by the reduced mass the stretch of a bond to one of its atoms is too low, by up to about half where that atom is much the lighter. Reactants and products are each at their lowest found, and apart, from runs that aren't among those timed here. For a metal complex that any cycle doses, a whole silane, H2, O2, O3 and N2O, that is only among the forms in which it lands from the gas. Atoms count as bonded within 1.22 times the sum of their covalent radii plus 0.1 Å, and hollows of different stacking aren't told apart.", "search": "The learned potential PET-MAD began 36 scans and 80 guesses with the bonds half made, and refined the lowest, which it also tried at 24 other places. Another learned potential climbed from 32 copies of the lowest tops. DFT tried 2 of the lowest paths, and a lower one may exist. Moves between sites and conformers are taken to be faster than the step. One calculator jumped between all these structures, which is the likely cause of any warning on its trajectory's energy.", "known_errors": ["Against 15 barriers of small molecules on Ru, Rh, Ir and NiAl, derived from measurements (three are those of functionals that match molecular beams, one of them RPBE), the mean absolute error was 0.41 eV (46% of the mean size) in rev-vdW-DF2, 0.50 (55%) in r²SCAN+rVV10, 0.35 (39%) in optB88-vdW and 0.16 (18%) in RPBE. On average rev-vdW-DF2 put the 7 from the gas 0.56 eV (77%) too low, the 5 splittings on the surface 0.29 eV (31%) too low and the 3 recombinations 0.28 eV (22%) too high. In rev-vdW-DF2, 29 differences between them of over 0.2 eV (0.87 on average) were 58% off, and 86% had the right sign. So rev-vdW-DF2 missed our pass mark (0.2 eV and 25%, with differences under 50% off and 85% right in sign). RPBE met it. Trends between faces are barely tested. No measured case had a halogen, a precursor or a large ligand, or was on Mo or a silicide.", "In all 26 whole reactions that were checked against tabulated enthalpies (of metal halides, carbonyls and RuO₄), all four methods put the way from the gaseous precursor to the film too far uphill, by a mean 1.6 to 1.9 eV a molecule (47% to 57% of the mean size). Their spread doesn't show this error, and how it's shared among the steps is unknown.", "A random 162 steps were searched again on PET-MAD alone, about three times as hard and from another seed. In rev-vdW-DF2 its top was over 0.1 eV lower (about 14% of a typical barrier) in 24, and that much higher in 11. Only 10 of the lower ones were converged saddles that lead to the products, and those were at most 0.5 eV lower.", "As a test of the program alone, VASP made r²SCAN+rVV10 single points on the same structures for 1099 steps of smaller fragments without spin. Its barriers differed from our DFT code's by a mean 0.004 eV (0.6% of their mean size), and by at most 0.03."], "outcome": "The top is a saddle that was converged on DFT's forces, with a negative curvature along its mode. DFT relaxations from its two sides gave the structures before and after it. Those could stop at 0.05 eV/Å, so either may be a shelf and no true minimum.", "top_above_the_reactants_eV": {"rev-vdW-DF2": 1.16, "r²SCAN+rVV10": 1.29, "optB88-vdW": 1.06, "RPBE": 1.03, "range": "0.26 eV, 23% of their mean size (0.23 eV without RPBE)"}, "reaction_energy_eV": {"rev-vdW-DF2": -0.12, "r²SCAN+rVV10": -0.12, "optB88-vdW": -0.13, "RPBE": -0.33, "range": "0.21 eV, 120% of their mean size (0.01 eV without RPBE)", "signs": "agree"}, "rates": {"about": "By transition-state theory, at kT/h over the highest in free energy of the top and the two sides, with no tunnelling, diffusion or count of equivalent paths. Where two fragments meet, a constant is per site, and is to be multiplied by both coverages. The adsorbate's atoms vibrate harmonically on a rigid slab, with imaginary modes and those under 50 cm⁻¹ raised to that, which understates the entropy of what is loosely bound.", "°C": [200, 300, 400], "forward": {"rev-vdW-DF2_zero_point_change_to_the_top_eV": 0.01, "rev-vdW-DF2_prefactor_over_the_top_at_300_°C_per_s": "2.2e+13", "log10_rate_constant_per_s": {"rev-vdW-DF2": [0.8, 3.0, 4.6], "r²SCAN+rVV10": [-0.5, 1.9, 3.6], "optB88-vdW": [1.9, 3.9, 5.3], "RPBE": [2.2, 4.2, 5.6], "range": [2.7, 2.3, 2.0], "range_without_RPBE": [2.4, 2.0, 1.7]}}, "backward": {"rev-vdW-DF2_zero_point_change_to_the_top_eV": -0.01, "rev-vdW-DF2_prefactor_over_the_top_at_300_°C_per_s": "4.9e+12", "log10_rate_constant_per_s": {"rev-vdW-DF2": [-0.8, 1.6, 3.3], "r²SCAN+rVV10": [-2.2, 0.4, 2.3], "optB88-vdW": [0.1, 2.3, 3.9], "RPBE": [-1.7, 0.9, 2.7], "range": [2.3, 1.9, 1.6], "range_without_RPBE": [2.3, 1.9, 1.6]}}}, "in_rev-vdW-DF2": {"apart": {"Ti(CH3)Cl3*": "Ti to 4 Al and 1 Ti; C to 1 Al; Cl to 1 Al (×3)", "AlH3*": "Al to 2 Al and 2 Ti; H to 1 Al; H to 1 Al and 1 Ti", "AlH3Cl*": "Al to 4 Al and 1 Ti; H to 2 Ti; H to 1 Al (×2)", "Ti(CH3)Cl2*": "Ti to 4 Al and 1 Ti; C to 1 Al; Cl to 1 Al (×2)"}, "along_the_path": {"before": {"eV_against_the_top_on_the_structures_mesh": -0.97, "parting_Ti1–Cl7_Å": 2.4, "forming_Cl7–Al9_Å": 3.42, "bonded": "Ti to 4 Al and 1 Ti; C to 1 Al; Cl to 1 Al (×3); Al to 2 Al and 1 Ti; H to 1 Al (×2)"}, "top": {"eV_against_the_top_on_the_structures_mesh": 0.0, "parting_Ti1–Cl7_Å": 3.57, "forming_Cl7–Al9_Å": 2.36, "bonded": "Ti to 4 Al and 1 Ti; C to 1 Al; Cl to 1 Al (×3); Al to 2 Al; H to 1 Al (×2)"}, "after": {"eV_against_the_top_on_the_structures_mesh": -0.32, "parting_Ti1–Cl7_Å": 4.62, "forming_Cl7–Al9_Å": 2.16, "bonded": "Ti to 4 Al and 1 Ti; C to 1 Al; Cl to 1 Al (×2); Al to 2 Al; H to 1 Al (×2)"}}, "at_the_top": {"bonds_to_the_slab_Å": {"Ti1–Ti(s)": [2.64], "Ti1–Al(s)": [2.74, 2.83, 2.92, 3.0], "C2–Al(s)": [2.18], "Cl6–Al(s)": [2.4], "Cl7–Al(s)": [2.46], "Cl8–Al(s)": [2.5], "Al9–Al(s)": [2.84, 2.85], "H10–Al(s)": [1.82], "H12–Al(s)": [1.72]}, "own_bonds_Å": {"Ti1–C2": 2.26, "Ti1–Cl6": 2.42, "Ti1–Cl8": 2.36, "Cl7–Al9": 2.36, "Al9–H10": 1.69, "Al9–H11": 1.59, "Al9–H12": 1.74}, "bader_charge_e": -2.19, "bader_charges_e": {"Ti1": 1.12, "C2": -0.73, "Cl6": -0.75, "Cl7": -0.88, "Cl8": -0.73, "Al9": 2.13}, "work_function_eV": {"clean": 4.29, "with_it": 4.67}, "d_band_centre_of_the_bonded_atoms_when_clean_eV": 1.13, "largest_move_of_a_slab_atom_Å": 0.17, "wavenumbers_cm-1": "123i 57 67 79 92 97 134 137 149 157 161 174 193 244 253 266 283 331 342 408 472 561 585 621 630 1064 1113 1199 1349 1386 1461 1503 1866 2817 2928 3008", "structure_Å": "Ti1 0.00 0.00 1.43; C2 1.70 -1.21 2.30; H3 1.49 -0.41 3.06; H4 2.80 -1.31 2.37; H5 1.26 -2.15 2.67; Cl6 -1.56 -1.57 2.39; Cl7 2.76 2.03 2.43; Cl8 -1.17 1.80 2.42; Al9 4.93 2.96 2.31; H10 5.91 1.64 1.94; H11 4.92 3.34 3.85; H12 5.98 4.25 1.83; Ti(s) 0.02 0.14 -1.21; Al(s) 2.08 -1.25 0.16; Al(s) -2.14 -1.26 0.08; Al(s) 2.17 1.57 0.08; Al(s) -2.09 1.56 0.12; Al(s) 6.06 1.53 0.13; Al(s) 6.08 4.36 0.11"}}, "doubts": ["Some of these results are doubtful; see the notes after them."], "notes_on_the_results": {"doubts": ["AlH3Cl* is 0.11 eV higher in rev-vdW-DF2 in the lowest pose found with no bond past the usual limit.", "Ti(CH3)Cl2* has a moment, but r²SCAN+rVV10 would make the whole slab a magnet. So that method ran without spin, and its energy includes rev-vdW-DF2's change with spin, of -0.01 eV.", "Ti(CH3)Cl2* has a moment in RPBE that differs from rev-vdW-DF2's by over 2 μB, so that energy may include the slab's own magnetism."]}, "run_times": ["a search for a fragment's poses with the learned potential PET-MAD (92 atoms): 930 s on 16 vCPUs (AMD EPYC).", "a search for a step's saddles with the learned potential PET-MAD (96 atoms): 2,957 s on 16 vCPUs (AMD EPYC).", "rev-vdW-DF2 search for a saddle and its ends in our DFT code, with the learned potential PET-MAD choosing the steps (96 atoms): 524 s on 16 vCPUs (AMD EPYC).", "rev-vdW-DF2 relaxation of a slab in our DFT code (84 atoms): 24 s on 16 vCPUs (AMD EPYC).", "rev-vdW-DF2 single point on a slab in our DFT code, with a search for lower electronic states, 3 runs (84 to 96 atoms): 22 to 507 s each on 16 vCPUs (AMD EPYC).", "r²SCAN+rVV10 single point on a slab in our DFT code, with a search for lower electronic states, 2 runs (84 to 96 atoms): 85 to 167 s each on 16 vCPUs (AMD EPYC).", "optB88-vdW single point on a slab in our DFT code, with a search for lower electronic states, 2 runs (84 to 96 atoms): 35 to 61 s each on 16 vCPUs (AMD EPYC).", "RPBE single point on a slab in our DFT code, with a search for lower electronic states, 2 runs (84 to 96 atoms): 26 to 38 s each on 16 vCPUs (AMD EPYC).", "searches for saddles and their ends with a learned potential, and not DFT (96 atoms): 35 s on one shared H100.", "rev-vdW-DF2 force constants of an adsorbate by finite differences in our DFT code, 2 runs (96 atoms): 609 to 1,894 s each on 16 vCPUs (AMD EPYC, Intel Xeon)."]}